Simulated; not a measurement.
{"formula": "RhRuO4", "space_group": "I4_1md", "property": "magnetic ordering temperature, exchange couplings and magnons", "method": {"name": "r²SCAN linear response, with a classical Monte Carlo", "program": "The DFT code and UppASD 6.0.2"}, "notes": ["These values belong to the calculated collinear order, which may well not be the real one, and another order would have others.", "The spins are turned slightly, with all the electrons free to relax, and the energy is mapped on E = −Σ J e·e over pairs of unit vectors, so a positive J favours parallel spins.", "The Curie–Weiss temperature is much rougher than an ordering temperature, and can have the wrong sign where couplings compete.", "A coupling's neighbours are the number of such pairs that an atom of its first site has, on average.", "The remaining notes are on the crystal's structure and ground state.", "Without a U, r²SCAN can turn an insulating oxide or halide with moments into a metal.", "r²SCAN can give a metal moments that are too large, or that the real one lacks, and can choose the wrong order."], "caution": "Some of these results are doubtful; see the notes after them.", "structure": {"cell": {"a": 6.355, "c": 6.189}, "sites": [["Rh", "4a", 0, 0, 0], ["Ru", "4a", 0, 0, 0.4993], ["O", "8b", 0, 0.192, 0.2526], ["O", "8b", 0, 0.195, 0.7466]], "relaxed_in": "r²SCAN", "starting_structure": "a calculated one from the Alexandria database"}, "values": {"neel_temperature_K": 225, "mean_field_temperature_K": 321, "curie_weiss_temperature_K": -67, "model_keeps_the_order": true, "magnon_bandwidth_meV": 417, "fastest_magnon_speed_km_per_s": 110, "mean_spins_with_what_they_induce_μB": {"Ru": 0.55}, "chief_couplings": [{"pair": "Ru–Ru", "distance_Å": 3.53, "neighbours": 4, "spins": "opposed", "J_meV": -15.4}, {"pair": "Ru–Ru", "distance_Å": 5.46, "neighbours": 8, "spins": "parallel", "J_meV": -0.7}, {"pair": "Ru–Ru", "distance_Å": 5.62, "neighbours": 4, "spins": "opposed", "J_meV": 1.8}, {"pair": "Ru–Ru", "distance_Å": 6.19, "neighbours": 2, "spins": "parallel", "J_meV": 5.9}, {"pair": "Ru–Ru", "distance_Å": 6.35, "neighbours": 2, "spins": "parallel", "J_meV": 11.8}, {"pair": "Ru–Ru", "distance_Å": 6.35, "neighbours": 2, "spins": "parallel", "J_meV": 0.4}, {"pair": "Ru–Ru", "distance_Å": 7.27, "neighbours": 8, "spins": "opposed", "J_meV": 0.6}, {"pair": "Ru–Ru", "distance_Å": 12.71, "neighbours": 2, "spins": "parallel", "J_meV": 1.1}, {"pair": "Ru–Ru", "distance_Å": 12.71, "neighbours": 2, "spins": "parallel", "J_meV": -0.1}]}, "ground_state": {"method": "r²SCAN", "program": "dft", "energy_above_hull_meV_per_atom": 7, "magnetic_order": "antiferromagnetic"}, "notes_on_the_results": {"notes": ["The state that began with all its spins parallel has lost its moments, and lies 21 meV per spin above this order in r²SCAN, which is far less than parallel spins do in the model. So its spins don't follow the model, and none of these values can be relied on.", "An oxide or a halide without a gap is often a false metal, whose couplings can be far from the real crystal's.", "In this calculation it is a metal.", "All of one atom's couplings add up to: Ru +82.9 meV. In such a sum each counts as positive where it favours this order. The model fades them out between 12 and 24 Å, and each sum is of the faded ones, though the chief couplings are given whole. In the model, parallel spins lie 50 meV per spin above this order, with the structure held.", "In the model this order is stable against every small turn, so no spiral, canting or other order lies lower.", "Moments this small change their size as they turn, which the model leaves out, so the temperatures may be wrong by a factor of two or more.", "The magnons are from linear spin-wave theory without anisotropy. The long waves' speed in the slowest direction couldn't be settled. The higher magnons would be broadened by the electrons' spin flips. The model holds these small moments at a fixed size, so its magnons may be far off.", "The response is on a k-mesh of 729 points, with a smearing of 0.1 eV.", "A metal's distant couplings converge slowly. In our test on 142 metals of up to 16 atoms, by the force theorem, a k-mesh 1.5 times as fine, with the couplings faded out by 36 Å, changed the mean-field temperature by a median 1%. It changed those stiffnesses and magnon speeds that we would give as values by a median 3%, and one in ten by over 14%, and it reversed the order's stability against small turns in 9 of the metals.", "The remaining notes are on the crystal's structure and ground state.", "The crystal lies 7 meV per atom above another structure of this formula, one from OQMD in space group Cmmm.", "The ground state leaves out spin–orbit coupling, which is strong on Ru, and can change or remove the moments, and with them the order and any gap."]}, "run_times": {"this_property": ["r²SCAN single point (12 atoms, 5×5×5 k-mesh, spin-polarised, light settings): 15 s on 4 vCPUs (AMD EPYC).", "r²SCAN single point with exchange couplings (12 atoms, 9×9×9 k-mesh, spin-polarised): 21 min on 8 vCPUs (Intel Xeon).", "UppASD, classical Heisenberg Monte Carlo temperature scan with the model's ground state and spin waves (2 spins and 938 couplings per cell, supercells of some thousands of spins): 7.5 min on 2 vCPUs (AMD EPYC).", "Together these used 3.1 vCPU-hours."]}}